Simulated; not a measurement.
{"formula": "Cs3Sb2Cl9", "space_group": "P-3m1", "property": "lattice thermal conductivity", "of": {"temperature_K": 300}, "method": {"name": "the phonons' Boltzmann equation with three-phonon, four-phonon and isotope scattering, and wave-like tunnelling between branches, on forces from r²SCAN+rVV10", "program": "The DFT code, phono3py 4.13 and FourPhonon 1.3, with our own scripts for the force constants", "known_error": "In our tests near 300 K, some in PBEsol, crystals that were too anharmonic for this method or had imaginary modes came out at 0.3 to 4 times the measured value."}, "notes": ["An element's sites are numbered in the order in which the structure lists them.", "Wavevectors q are in the reciprocal axes of the conventional cell.", "The values leave out spin–orbit coupling.", "The remaining notes are on the crystal's structure and ground state.", "The gap of a halide in r²SCAN+rVV10 is typically 25 to 35% too narrow, by our tests.", "With spin–orbit coupling a gap in r²SCAN+rVV10 is usually too narrow, so it needn't be nearer the real one than the gap without."], "caution": "Some of these results are doubtful; see the notes after them.", "values": {"conductivity_W_per_m_K": null}, "structure": {"cell": {"a": 7.497, "c": 9.232}, "sites": [["Cs", "1a", 0, 0, 0], ["Cs", "2d", "1/3", "2/3", 0.3311], ["Sb", "2d", "1/3", "2/3", 0.8094], ["Cl", "3e", 0.5, 0, 0], ["Cl", "6i", 0.1714, 0.8286, 0.6611]], "relaxed_in": "r²SCAN+rVV10", "starting_structure": "a measured one from the Crystallography Open Database"}, "ground_state": {"method": "r²SCAN+rVV10", "program": "dft", "energy_above_hull_meV_per_atom": 0, "magnetic_order": "none"}, "notes_on_the_results": {"notes": ["The conductivity isn't settled, since at 300 K the calculated widths of its phonons are on average 15.4% of their frequencies, counting none as over 100%, and we trust this perturbation theory only up to 8%. The fitted force constants give no imaginary phonon.", "The solution itself came to 0.33 W/(m K), as a mean over directions. That and the figures below may be far off, and count as no values. In our tests, crystals that were too anharmonic mostly came out at 0.4 to 0.9 times their measured conductivities, but CuI at 4 times. The force constants were fitted to the forces in 86 randomly displaced supercells, with Born charges found by perturbation theory with r²SCAN.", "By direction, the solution came to 0.33 W/(m K) in the plane of a and b, and 0.34 along c.", "The heat capacity is 1.25 MJ/(m³ K). In displacements as large as classical thermal motion's, the cubic forces are 26% of the harmonic ones. The strongest bonds set that figure, which says little of a loosely held atom. Over all the modes, most of which carry little heat, the phonons' widths are on average 15.4% of their frequencies. Four-phonon collisions make 21% of the scattering of those that carry the heat.", "Half of the heat is carried by phonons below 26 cm⁻¹, and nine tenths below 206, in a spectrum that reaches 299 and whose widest gap runs from 144 to 163. Half is carried by free paths of over 2.6 nm, in modes that hold 1.3% of the heat capacity. Half is carried by phonons that are faster than 1.4 km/s, and half by those that live longer than 2.2 ps. These medians follow whichever modes still carry the heat, so more scattering can raise them.", "By frequency, in steps of 25 cm⁻¹ from zero, the shares of the heat are 48, 18, 9, 3, 3, 1, 1, 5, 5 and 2%, with 4% above 250. By branch, counted from the lowest at each wavevector, the first 6 carry 18, 20, 21, 2, 1 and 1%, and the other 36 together 38%.", "These are the 8 modes with the largest shares of the heat on this mesh of 567 wavevectors, each with its number of equivalent wavevectors, its frequency, speed and lifetime, and their joint share: branch 3 at q = (1/9, 0, 0), ×6, 15 cm⁻¹, 2.6 km/s, 7.8 ps, 6.1%; branch 2 at q = (1/9, 0, 0), ×6, 9 cm⁻¹, 1.6 km/s, 16 ps, 4.7%; branch 3 at q = (0, 1/9, 1/7), ×6, 21 cm⁻¹, 2.5 km/s, 6.1 ps, 3.8%; branch 3 at q = (1/9, 0, 1/7), ×6, 21 cm⁻¹, 2.5 km/s, 4.3 ps, 2.7%; branch 1 at q = (1/9, 0, 0), ×6, 8 cm⁻¹, 1.4 km/s, 10 ps, 2.3%; branch 3 at q = (0, 0, 1/7), ×2, 15 cm⁻¹, 2.8 km/s, 6.3 ps, 1.9%; branch 1 at q = (1/9, 0, 1/7), ×6, 11 cm⁻¹, 1.3 km/s, 11 ps, 1.9%; branch 1 at q = (0, 0, 1/7), ×2, 8 cm⁻¹, 1.5 km/s, 18 ps, 1.7%. The modes nearest Γ also stand for the longer waves that the mesh misses, so their shares, and those of the lowest frequencies, depend on the mesh. The four-phonon rates are sampled at random, so the lifetime and share of a mode that is scattered mostly that way can be far off.", "It would be 14% higher without four-phonon scattering, the same with one isotope of each element, and the same by relaxation times, which treat every collision as resisting the flow. Tunnelling between modes gives 55% of it, or 0.18 W/(m K), which is left out of the shares of the heat above. Our own correction for the longest sound waves, which phono3py's mesh samples poorly, gives 6% of the conductivity. In grains of 100 nm, whose walls scatter every phonon, it is 0.32 W/(m K), or 97% as much. That includes 0.18 W/(m K) of tunnelling, which was calculated again with the walls' scattering added to the modes' widths. Of the heat in those grains, tunnelling aside, half is carried below 28 cm⁻¹ and nine tenths below 209, and the lowest three branches carry 56%. With tunnelling, the conductivity within such a grain is 0.32 W/(m K) along a, 0.32 along b and 0.33 along c. Tunnelling isn't calculated again for the mean values without four-phonon scattering and with one isotope of each element, but is held at 0.18 W/(m K).", "By the fitted force constants, the lowest optical mode at Γ is 34 cm⁻¹, moving the atoms mostly along c, with 92% of its kinetic energy on Cs (85% on Cs1); and the lowest mode of the waves that double the cell, at A, is 19 cm⁻¹, moving the atoms mostly perpendicular to c, with 46% of its kinetic energy on Cs (25% on Cs1 and 21% on Cs2), 32% on Cl (25% on Cl1) and 22% on Sb. Under 40 cm⁻¹ the fit can be off by tens of cm⁻¹, and can hide a weak instability. A mode can be low because its atoms are heavy, so these shares needn't show which atom is held most loosely.", "At 300 K its phonons are strongly damped. Heat then also shifts their frequencies, which is left out, and can change the value by a third or more.", "A separate calculation of its harmonic spectrum, by frozen waves, found no imaginary mode at its own wavevectors.", "The remaining notes are on the crystal's structure and ground state.", "The crystal's relaxation began in space group P321 with 14 atoms in the primitive cell, and ended within 0.03 Å of the higher symmetry of space group P-3m1."]}, "run_times": {"this_property": ["Drawing of randomly displaced supercells: 1 s on 4 vCPUs (Intel Xeon).", "r²SCAN+rVV10 single point, 74 runs: from 8 s (70 atoms, 1 k-point) to 28 s (70 atoms, 6 k-points) on 16 vCPUs, summing to 14 min.", "r²SCAN+rVV10 single point, 16 runs: from 12 s (42 atoms, 1 k-point) to 20 s (56 atoms, 1 k-point) on 4 vCPUs (AMD EPYC), summing to 4.2 min.", "r²SCAN DFPT permittivity and Born charges with their ground state (14 atoms, 36 k-points, further k-points of its own for the field's response): 32 s on 16 vCPUs (AMD EPYC).", "phono3py and FourPhonon, phonon Boltzmann transport with three-phonon scattering and randomly sampled four-phonon processes, after a fit of force constants to given forces (14 atoms, 567 three-phonon q-points): 4.5 min on 16 vCPUs (Intel Xeon).", "Together these used 5.3 vCPU-hours."]}}